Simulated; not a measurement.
{"material": "amorphous Si₆₁Y₃₉ oxynitride with 29% N", "family": "silicate glasses and oxynitrides", "design": {"base": "Si", "second": "Y", "second_percent": 39, "third": null, "third_percent": 0, "fourth": null, "fourth_percent": 0, "nitrogen": 29}, "nominal_atomic_percent": {"N": 17.74, "O": 43.44, "Si": 23.68, "Y": 15.14}, "method": "One cell of this glass, which learned potentials quenched from the melt and DFT then relaxed. One cell's values scatter about the glass's. Springs kept the hot anions from pairing. So fast a quench leaves more disorder than a real glass has, and the composition may really crystallise or unmix. VASP then calculated the cells in r²SCAN+rVV10 at one k-point, without spin. A cell counts as relaxed if no force is over 0.15 eV/Å. A learned potential proposes how the ions follow a strain or a field, and directions in which it slides are pinned. That can leave one cell's modulus a fifth too high. The moduli are Voigt's averages, an upper bound. Neighbours are counted within 1.32 times the cation's usual distance to its three nearest anions, and their means are over the cations. The mean bond length averages each kind of bond's median. The formation energy is from the elements' crystals and molecules, whose runs had their own cutoff and k-meshes, with no correction. The electrons' responses are plain r²SCAN's. The spectrum is of independent electrons on a finer mesh, with the empty bands raised by HSE06's shift. Tauc's line is fitted where α is 30,000 to 200,000 per cm, and no gap is given where it ends well below the cells' lowest transitions. The index is at 633 nm, from ε∞ in a finite field, with that spectrum's dispersion.", "check_against_measurements": {"summary": "Against measurements on dense films and bulk glasses of oxides and oxynitrides, this method's mean error, and its root-mean-square error in a change, were: density 1% low and 5% (45 cases); Young's modulus 18% low and 21% (29 cases); index 1% high and 3% (34 cases); dielectric constant κ 3% low and 37% (76 cases); Tauc gap 13% low and 23% (31 cases, and 1 with no value). Over amorphous materials of all sorts, they were 1% high and 2% for 50 bond lengths, and 1% high and 13% for 53 coordination numbers. No formation energy or thermal conductivity was compared.", "properties": {"density": {"bar": "met", "least_change_taken_as_resolved": "12%"}, "Young's modulus": {"bar": "missed, with an error in a change of 21% (23% among films), against a bar of 11% and 64% for predicting no change", "least_change_taken_as_resolved": "26%"}, "refractive index": {"bar": "missed, with an error in a change of 4.1% among films, against a bar of 3.5% and 19% for predicting no change", "least_change_taken_as_resolved": "7%"}, "dielectric constant κ": {"bar": "missed, with an error in a change of 37% (45% among films), against a bar of 15% and 90% for predicting no change", "least_change_taken_as_resolved": "45%"}, "Tauc gap": {"bar": "missed, with an error in a change of 23%, against a bar of 9% and 39% for predicting no change", "least_change_taken_as_resolved": "26%"}, "mean bond length": {"bar": "missed, with an error in a change of 2.7% among films, against a bar of 2% and 22% for predicting no change", "least_change_taken_as_resolved": "4%"}, "mean coordination number": {"bar": "missed, with an error in a change of 13% (15% among films), against a bar of 10% and 69% for predicting no change", "least_change_taken_as_resolved": "17%"}}}, "atoms_in_the_cell": {"N": 17, "O": 43, "Si": 23, "Y": 15}, "density_g_per_cm3": 3.798, "youngs_modulus_gpa": 111.758, "mean_coordination": 4.947, "mean_bond_length_angstrom": 2.004, "formation_energy_ev_per_atom": -2.76, "static_dielectric_constant": 10.401, "refractive_index": 1.859, "tauc_gap_ev": 4.908, "bulk_modulus_gpa": 86.96, "shear_modulus_gpa": 43.458, "electronic_dielectric_constant": 3.37, "hse06_gap_between_levels_at_gamma_ev": 4.733, "failures": [], "structure_from_the_learned_potential": {"cubic_cell_side_angstrom": 10.89, "positions_angstrom": {"N": [[8.192, 7.874, 2.141], [1.282, 0.923, 1.407], [9.837, 10.068, 2.118], [4.008, 8.912, 9.995], [6.434, 8.457, 4.389], [4.97, 0.337, 0.609], [9.421, 1.116, 7.719], [6.747, 9.027, 10.777], [8.653, 6.54, 7.343], [3.977, 7.398, 6.143], [4.845, 10.834, 4.369], [5.292, 8.782, 2.019], [9.518, 4.922, 5.019], [0.192, 3.996, 2.703], [0.506, 2.862, 5.327], [10.441, 10.675, 5.45], [0.115, 3.161, 10.863]], "O": [[6.926, 6.037, 3.644], [10.838, 7.127, 6.226], [6.145, 6.414, 7.483], [3.174, 2.863, 6.068], [8.979, 2.378, 5.621], [1.828, 6.779, 7.818], [8.776, 7.554, 4.877], [5.614, 9.812, 6.971], [7.142, 1.347, 10.108], [4.91, 5.019, 5.656], [2.471, 6.628, 10.281], [2.05, 9.121, 3.607], [7.398, 4.163, 6.581], [5.042, 2.256, 9.227], [9.61, 9.374, 7.833], [5.823, 2.881, 0.89], [1.37, 8.964, 9.407], [1.06, 1.114, 7.131], [3.7, 0.377, 7.035], [2.03, 0.669, 4.797], [10.592, 3.383, 7.938], [1.424, 5.28, 4.615], [7.212, 3.347, 4.024], [7.974, 10.409, 5.903], [2.905, 2.592, 3.596], [1.84, 1.468, 9.699], [4.635, 4.68, 3.026], [2.134, 8.728, 1.046], [7.547, 4.617, 9.071], [0.146, 7.615, 2.383], [9.896, 0.36, 10.734], [2.758, 3.184, 0.711], [1.822, 4.305, 9.038], [7.14, 10.734, 2.883], [3.944, 5.345, 8.197], [5.896, 1.63, 6.348], [10.416, 5.502, 9.523], [6.535, 6.356, 0.772], [2.689, 6.784, 2.855], [8.782, 4.313, 1.179], [9.592, 1.803, 1.965], [9.768, 7.906, 0.047], [1.729, 9.415, 6.534]], "Si": [[1.733, 8.039, 2.452], [0.153, 4.292, 4.372], [5.111, 9.582, 0.235], [5.068, 0.22, 6.088], [9.474, 6.418, 5.853], [10.117, 3.392, 1.485], [9.343, 10.592, 6.753], [2.085, 2.332, 4.998], [2.522, 5.786, 8.862], [9.781, 8.418, 1.626], [5.903, 9.796, 3.451], [4.635, 6.04, 6.864], [1.597, 2.183, 0.28], [10.458, 2.202, 6.737], [7.649, 7.473, 3.704], [0.193, 4.037, 9.364], [8.246, 3.77, 5.195], [2.513, 8.312, 10.413], [7.464, 5.419, 7.684], [6.681, 7.942, 1.186], [5.588, 1.72, 10.701], [1.132, 10.779, 5.927], [10.56, 0.489, 1.343]], "Y": [[8.913, 0.526, 3.981], [8.564, 5.958, 10.671], [3.023, 0.163, 2.774], [3.187, 2.26, 8.164], [10.696, 7.512, 8.45], [4.793, 6.734, 3.933], [7.208, 8.454, 6.56], [2.493, 4.501, 2.394], [0.223, 0.047, 9.066], [7.242, 2.221, 8.121], [3.61, 9.125, 7.708], [6.609, 4.422, 2.038], [1.855, 7.357, 5.37], [4.964, 3.112, 4.692], [7.8, 10.815, 0.697]]}}, "structure_relaxed_by_dft": {"cubic_cell_side_angstrom": 10.83, "positions_angstrom": {"N": [[8.147, 7.845, 2.15], [1.306, 0.938, 1.38], [9.821, 10.01, 2.119], [3.979, 8.827, 9.955], [6.416, 8.417, 4.397], [4.875, 0.328, 0.613], [9.387, 1.089, 7.684], [6.695, 8.967, 10.712], [8.607, 6.461, 7.326], [3.964, 7.369, 6.113], [4.834, 10.798, 4.363], [5.259, 8.741, 2.03], [9.459, 4.891, 4.968], [0.198, 4.003, 2.639], [0.488, 2.835, 5.24], [10.37, 10.596, 5.416], [0.115, 3.122, 10.76]], "O": [[6.927, 5.985, 3.665], [10.809, 7.022, 6.243], [6.105, 6.385, 7.472], [3.152, 2.857, 5.993], [8.928, 2.358, 5.615], [1.859, 6.795, 7.828], [8.77, 7.528, 4.88], [5.595, 9.773, 6.978], [7.08, 1.309, 10.062], [4.889, 4.974, 5.648], [2.433, 6.567, 10.299], [2.015, 9.074, 3.637], [7.322, 4.139, 6.508], [5.01, 2.26, 9.192], [9.397, 9.257, 7.733], [5.791, 2.834, 0.932], [1.336, 8.919, 9.398], [1.049, 1.145, 7.057], [3.656, 0.377, 7.002], [2.028, 0.647, 4.749], [10.483, 3.397, 7.859], [1.432, 5.259, 4.568], [7.201, 3.266, 3.964], [7.883, 10.415, 5.828], [2.896, 2.563, 3.519], [1.865, 1.45, 9.611], [4.624, 4.659, 3.008], [2.117, 8.733, 1.078], [7.473, 4.536, 9.012], [0.147, 7.54, 2.376], [9.862, 0.321, 10.658], [2.771, 3.204, 0.643], [1.796, 4.279, 8.952], [7.112, 10.684, 2.858], [3.936, 5.303, 8.189], [5.838, 1.656, 6.346], [10.358, 5.488, 9.484], [6.491, 6.314, 0.783], [2.706, 6.762, 2.829], [8.728, 4.283, 1.113], [9.552, 1.793, 1.927], [9.699, 7.876, 0.042], [1.68, 9.365, 6.562]], "Si": [[1.72, 8.002, 2.466], [0.155, 4.279, 4.309], [5.062, 9.517, 0.245], [5.041, 0.228, 6.078], [9.431, 6.359, 5.843], [10.067, 3.376, 1.434], [9.252, 10.537, 6.698], [2.068, 2.312, 4.924], [2.515, 5.757, 8.854], [9.733, 8.367, 1.629], [5.884, 9.751, 3.46], [4.605, 6.009, 6.841], [1.615, 2.181, 0.243], [10.399, 2.19, 6.677], [7.629, 7.437, 3.721], [0.173, 4.016, 9.283], [8.201, 3.741, 5.149], [2.481, 8.261, 10.392], [7.399, 5.363, 7.632], [6.638, 7.902, 1.196], [5.527, 1.702, 10.663], [1.123, 10.715, 5.882], [10.536, 0.477, 1.325]], "Y": [[8.872, 0.559, 3.951], [8.483, 5.936, 10.569], [3.031, 0.158, 2.715], [3.189, 2.297, 8.088], [10.63, 7.492, 8.419], [4.782, 6.7, 3.932], [7.214, 8.433, 6.583], [2.497, 4.5, 2.336], [0.258, 0.063, 8.992], [7.219, 2.205, 8.086], [3.587, 9.075, 7.695], [6.595, 4.4, 2.028], [1.846, 7.324, 5.358], [4.946, 3.083, 4.644], [7.789, 10.741, 0.687]]}}, "run_times": ["melt and quench on the learned potential PET-MAD-S 1.6 (with VASP's single points, to correct its pressure), 6 runs (98 to 103 atoms): 6,109 to 6,696 s each on 4 vCPUs (AMD EPYC).", "r²SCAN+rVV10 relaxation in VASP, 6 runs (98 to 103 atoms): 245 to 929 s each on 16 vCPUs (AMD EPYC, Intel Xeon).", "r²SCAN response to a field in VASP, 4 runs (98 to 103 atoms): 1,301 to 2,375 s each on 16 vCPUs (AMD EPYC, Intel Xeon).", "r²SCAN+rVV10 force constants in VASP, 4 runs (98 to 103 atoms): 450 to 657 s each on 16 vCPUs (AMD EPYC, Intel Xeon).", "r²SCAN+rVV10 elastic constants in VASP, 6 runs (98 to 103 atoms): 620 to 1,909 s each on 16 vCPUs (AMD EPYC, Intel Xeon).", "HSE06 levels in VASP, 4 runs (98 to 103 atoms): 142 to 208 s each on 16 vCPUs (AMD EPYC, Intel Xeon).", "r²SCAN optical spectrum in VASP, 4 runs (98 to 103 atoms): 514 to 759 s each on 16 vCPUs (AMD EPYC, Intel Xeon)."]}